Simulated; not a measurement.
{"material": "amorphous SiO₂/largely crystalline HfO₂ with an oxide layer of 75% B and 25% Sm", "family": "dipole layers between amorphous silica and largely crystalline hafnia", "design": {"dopant": "Sm", "codopant": "B", "share": 75}, "added_cations_1e14_per_cm2": {"B": 5.44, "Sm": 1.81}, "method": "Learned potentials made this structure. NEP89 quenched the two films, and PET-MAD relaxed them, and then, with every mass set to 25 u, melted the middle of the stack at 5000 K, held it at 3200 K for 4.5 ps, cooled it to 1400 K in 9 ps and then to 100 K, and relaxed it. r²SCAN in our DFT code at 500 eV (PAW, Γ point, dipole correction) then relaxed it for up to 12 steps, towards 0.12 eV/Å. Atoms tagged 0 stayed where the potentials put them, and those tagged 2 moved as one body. The undoped stacks' and crystalline oxides' values were calculated beforehand in our DFT code, with the same PAW files. A threshold shift is the vacuum step of a blank, which is the same stack with a layer of HfO₂, less this stack's. The learned potential is poor for open 4f shells, so it melted Y in place of Sm, and only the DFT relaxation tells the two apart. There Sm is trivalent, with its 4f electrons held in the core, so their levels are left out of the gap.", "check_against_measurements": "This method missed its check: for six elements, differences between mean shifts were 0.32 V off, where 0.25 was allowed and predicting no change gives 0.44. That supports a large change's direction, and not its size. The other quantities are unchecked. No measured shift was compared for B. No measured shift was compared for Sm.", "limits": "There is no silicon channel, gate metal or fixed charge, and the layer was put at the interface by hand. The potentials have no explicit long-range electrostatics. PET-MAD's energies favour large dipoles more than r²SCAN's do, so it probably exaggerates differences between layers. The slab's free faces can set its gap. The melt's height is fixed by an assumed volume for each oxide, which the added thickness mostly repeats.", "note": "This is one small glass. Its step scatters from glass to glass by 0.6 to 1.2 V, depending on the layer, so only the mean of many is a prediction. A state's shares are as our DFT code divides it among the atoms, and another division would give other shares.", "caution": "Some of these results are doubtful; see the notes after them.", "zero_of_the_shifts": "The blank only adds HfO₂ to HfO₂, which should shift nothing, yet its vacuum step lies 0.26 ± 0.05 V from that of the stack with no layer, for an unknown cause. So the zero of these shifts is unsure by about that much, and those from the blank were mostly more negative than the measured ones. This layer's mean shift is negative from the blank and positive from the stack with no layer, so the calculation doesn't show which way it moves a threshold.", "threshold_shift_of_all_cells_V": {"mean": -0.208, "standard_error": 0.078, "cells": 127, "mean_from_the_stack_with_no_layer": 0.052}, "r2SCAN": {"vacuum_step_hafnia_less_silica_eV": -1.164, "slab_gap_eV": 4.137, "highest_filled_state_shares": {"O": 0.94, "Si": 0.0, "Hf": 0.02, "B": 0.02, "Sm": 0.02}, "lowest_empty_state_shares": {"O": 0.4, "Si": 0.0, "Hf": 0.59, "B": 0.0, "Sm": 0.0}, "threshold_shift_V": -0.231, "largest_force_left_eV_per_angstrom": 0.071, "dopants": {"B": {"effective_coordination_number": 2.98, "oxygen_bond_angstrom": 1.366, "share_of_its_oxygens_on_Si": 0.47, "share_of_its_oxygens_on_Hf": 0.41}, "Sm": {"effective_coordination_number": 4.54, "oxygen_bond_angstrom": 2.298, "share_of_its_oxygens_on_Si": 0.0, "share_of_its_oxygens_on_Hf": 0.9}}, "Si_O_Si_bridges": 42, "oxygens_on_one_Si": 12, "O_O_bonds": 0}, "structure_from_the_learned_potentials": {"cell_angstrom": [10.5, 10.5, 29.0], "elements": "O O Si O Si O O O O O Si Si O O O O O O O Si O O Si O O O O O Si O O O O Si O Si O Si O O Si O O O Si O O O Si O Si Si Si Si Si O O O O O O O O O Si Si Si Si O Si O Si O O O Hf O O O O O O O Hf Hf O O O O O Hf Hf O O O O O O Hf Hf O O Hf O Hf O O Hf Hf O Hf Hf O O Hf O Hf O O Hf O O O O O O Hf O Hf O O Hf O O O Hf O Hf Hf O O Hf Hf O O O B O B O B O O O O O Sm Sm B B B O O O", "tags": "11101100100001111100010011001010101110101001101101000000001100000111111121221212111222211121221111211111122112211222122221212222112211121122211211111111111111111111", "positions_angstrom": [[0.072, 3.164, 12.308], [10.159, 4.646, 9.489], [2.089, 0.57, 9.564], [2.556, 7.418, 8.777], [10.37, 1.8, 11.436], [8.846, 2.739, 14.217], [2.048, 0.667, 7.95], [3.734, 3.728, 6.016], [1.613, 9.559, 9.923], [0.396, 8.59, 7.732], [4.088, 7.032, 8.426], [5.14, 9.681, 6.897], [4.251, 5.845, 7.339], [10.242, 0.583, 12.485], [4.685, 0.692, 12.4], [8.181, 4.504, 12.444], [0.167, 7.356, 9.893], [0.493, 5.669, 11.718], [7.866, 5.01, 7.627], [4.957, 4.532, 6.701], [5.914, 10.472, 8.099], [8.174, 0.012, 9.424], [1.022, 4.642, 8.59], [4.654, 8.32, 7.637], [6.256, 1.55, 10.417], [6.43, 8.758, 10.235], [7.579, 8.41, 7.928], [7.849, 2.363, 8.367], [9.447, 3.896, 13.271], [9.134, 9.117, 5.855], [7.449, 0.042, 13.903], [1.551, 3.405, 7.678], [7.047, 4.288, 10.026], [1.189, 8.236, 9.08], [5.188, 1.191, 14.937], [10.054, 5.992, 10.437], [4.59, 8.275, 11.975], [7.139, 3.821, 8.447], [2.792, 6.883, 11.48], [9.204, 5.132, 5.484], [2.061, 5.472, 11.339], [6.347, 9.361, 5.822], [3.873, 10.435, 6.224], [2.146, 4.942, 9.772], [4.028, 1.099, 13.824], [7.524, 7.031, 5.741], [6.314, 6.324, 11.756], [1.074, 1.592, 10.346], [2.306, 0.413, 6.366], [3.63, 0.867, 10.004], [7.704, 5.474, 6.079], [7.001, 9.549, 8.922], [0.225, 5.644, 5.872], [2.143, 3.384, 6.136], [7.676, 8.526, 6.302], [5.615, 3.677, 7.918], [6.231, 4.824, 5.672], [2.024, 1.841, 5.633], [4.921, 6.702, 9.734], [8.913, 2.053, 10.76], [0.423, 7.21, 5.416], [0.58, 5.734, 7.466], [1.295, 9.807, 5.701], [1.266, 4.502, 5.307], [0.193, 8.676, 6.141], [5.606, 7.548, 10.938], [7.457, 5.292, 11.242], [7.771, 1.531, 9.78], [8.537, 6.35, 10.677], [6.537, 0.32, 15.196], [4.226, 3.012, 11.395], [4.747, 1.502, 11.0], [9.222, 6.795, 21.858], [6.013, 9.323, 15.65], [7.472, 9.548, 23.632], [5.725, 8.259, 23.252], [2.152, 10.362, 17.966], [2.227, 4.275, 21.668], [3.995, 5.36, 19.942], [3.976, 1.865, 23.69], [7.508, 8.15, 19.197], [4.129, 7.989, 19.646], [3.381, 2.622, 13.648], [9.229, 3.016, 23.256], [0.474, 0.431, 22.157], [5.73, 4.267, 21.671], [0.478, 1.865, 23.685], [5.25, 10.121, 17.775], [0.526, 8.16, 19.781], [9.257, 10.403, 17.979], [9.223, 8.26, 23.25], [9.256, 9.162, 19.477], [3.97, 9.549, 23.626], [7.474, 7.107, 23.678], [2.223, 5.114, 17.99], [10.43, 0.398, 15.592], [5.528, 7.841, 17.405], [7.389, 0.141, 19.908], [7.474, 5.676, 22.152], [7.767, 1.357, 18.295], [1.454, 2.313, 19.232], [3.798, 5.874, 16.075], [5.735, 9.158, 19.594], [3.994, 2.823, 19.691], [2.412, 9.086, 19.539], [3.971, 7.109, 23.678], [3.974, 4.304, 23.624], [2.374, 4.025, 19.643], [9.226, 0.848, 14.168], [0.47, 9.55, 23.622], [3.973, 5.678, 22.152], [9.063, 4.232, 19.642], [7.437, 5.37, 20.094], [7.478, 1.863, 23.693], [3.975, 0.431, 22.164], [0.476, 4.306, 23.619], [4.007, 6.414, 17.938], [5.728, 9.518, 21.673], [2.225, 6.798, 21.854], [5.729, 3.013, 23.258], [2.227, 1.545, 21.87], [3.098, 2.644, 16.897], [5.724, 6.791, 21.862], [9.912, 8.056, 17.508], [2.222, 9.521, 21.668], [9.226, 4.27, 21.668], [2.227, 3.017, 23.254], [5.727, 1.542, 21.876], [3.9, 1.438, 18.181], [5.79, 5.256, 17.968], [9.225, 1.546, 21.872], [7.476, 0.428, 22.165], [0.523, 5.21, 19.991], [9.672, 2.289, 18.84], [3.986, 0.078, 19.997], [2.223, 8.261, 23.247], [5.796, 2.168, 18.135], [5.76, 3.947, 19.473], [0.473, 5.68, 22.146], [7.479, 4.304, 23.626], [9.218, 9.521, 21.671], [0.637, 9.589, 16.809], [0.575, 6.496, 18.194], [0.475, 7.11, 23.674], [2.725, 4.502, 12.459], [7.498, 1.027, 16.28], [2.384, 9.283, 14.271], [2.54, 8.475, 13.179], [3.307, 7.896, 12.242], [8.67, 6.124, 15.604], [5.532, 9.097, 16.882], [7.521, 2.935, 19.62], [2.261, 7.7, 17.954], [0.278, 0.414, 20.01], [0.524, 5.78, 16.207], [10.258, 4.914, 14.233], [7.572, 6.608, 17.404], [2.401, 4.407, 15.805], [3.462, 3.36, 12.47], [9.904, 5.663, 15.378], [0.299, 1.627, 19.326], [9.254, 5.455, 18.142], [1.678, 8.83, 15.318], [2.889, 0.076, 14.291]]}, "structure_after_r2SCAN": {"cell_angstrom": [10.5, 10.5, 29.0], "elements": "O O Si O Si O O O O O Si Si O O O O O O O Si O O Si O O O O O Si O O O O Si O Si O Si O O Si O O O Si O O O Si O Si Si Si Si Si O O O O O O O O O Si Si Si Si O Si O Si O O O Hf O O O O O O O Hf Hf O O O O O Hf Hf O O O O O O Hf Hf O O Hf O Hf O O Hf Hf O Hf Hf O O Hf O Hf O O Hf O O O O O O Hf O Hf O O Hf O O O Hf O Hf Hf O O Hf Hf O O O B O B O B O O O O O Sm Sm B B B O O O", "tags": "11101100100001111100010011001010101110101001101101000000001100000111111121221212111222211121221111211111122112211222122221212222112211121122211211111111111111111111", "positions_angstrom": [[0.075, 3.058, 12.274], [10.17, 4.652, 9.5], [2.11, 0.542, 9.557], [2.556, 7.418, 8.777], [10.369, 1.69, 11.429], [8.811, 2.507, 14.146], [2.048, 0.667, 7.95], [3.734, 3.728, 6.016], [1.63, 9.541, 9.927], [0.396, 8.59, 7.732], [4.088, 7.032, 8.426], [5.14, 9.681, 6.897], [4.251, 5.845, 7.339], [10.221, 0.47, 12.47], [4.719, 0.532, 12.336], [8.182, 4.403, 12.468], [0.198, 7.344, 9.921], [0.555, 5.629, 11.744], [7.866, 5.01, 7.627], [4.957, 4.532, 6.701], [5.914, 10.472, 8.099], [8.198, -0.002, 9.384], [1.022, 4.642, 8.59], [4.654, 8.32, 7.637], [6.281, 1.507, 10.404], [6.451, 8.76, 10.248], [7.579, 8.41, 7.928], [7.849, 2.363, 8.367], [9.428, 3.703, 13.256], [9.134, 9.117, 5.855], [7.438, -0.276, 13.834], [1.551, 3.405, 7.678], [7.081, 4.277, 10.028], [1.189, 8.236, 9.08], [5.192, 0.849, 14.894], [10.106, 5.976, 10.48], [4.608, 8.208, 11.974], [7.139, 3.821, 8.447], [2.995, 6.606, 11.514], [9.204, 5.132, 5.484], [2.098, 5.301, 11.37], [6.347, 9.361, 5.822], [3.873, 10.435, 6.224], [2.159, 4.857, 9.778], [4.041, 0.831, 13.773], [7.524, 7.031, 5.741], [6.345, 6.287, 11.746], [1.097, 1.538, 10.359], [2.306, 0.413, 6.366], [3.659, 0.82, 9.965], [7.704, 5.474, 6.079], [7.001, 9.549, 8.922], [0.225, 5.644, 5.872], [2.143, 3.384, 6.136], [7.676, 8.526, 6.302], [5.615, 3.677, 7.918], [6.231, 4.824, 5.672], [2.024, 1.841, 5.633], [4.973, 6.707, 9.699], [8.932, 2.0, 10.743], [0.423, 7.21, 5.416], [0.58, 5.734, 7.466], [1.295, 9.807, 5.701], [1.266, 4.502, 5.307], [0.193, 8.676, 6.141], [5.647, 7.518, 10.93], [7.495, 5.246, 11.271], [7.789, 1.508, 9.759], [8.594, 6.311, 10.771], [6.529, -0.048, 15.144], [4.258, 2.894, 11.439], [4.777, 1.408, 10.98], [9.189, 6.253, 21.833], [6.001, 8.958, 15.604], [7.439, 9.005, 23.606], [5.692, 7.716, 23.227], [2.07, 9.901, 17.964], [2.193, 3.733, 21.643], [3.949, 4.856, 19.922], [3.943, 1.323, 23.665], [7.458, 7.68, 19.184], [4.111, 7.493, 19.614], [3.378, 2.364, 13.645], [9.195, 2.474, 23.231], [0.44, -0.111, 22.132], [5.697, 3.724, 21.646], [0.445, 1.323, 23.66], [5.248, 9.678, 17.752], [0.494, 7.666, 19.778], [9.189, 9.946, 17.93], [9.19, 7.717, 23.225], [9.217, 8.69, 19.44], [3.936, 9.007, 23.601], [7.44, 6.565, 23.653], [2.176, 4.647, 17.96], [10.38, 0.07, 15.56], [5.439, 7.405, 17.303], [7.362, -0.344, 19.89], [7.441, 5.134, 22.126], [7.705, 0.889, 18.283], [1.388, 1.826, 19.266], [3.762, 5.408, 16.028], [5.69, 8.672, 19.57], [3.943, 2.328, 19.676], [2.378, 8.587, 19.512], [3.938, 6.567, 23.652], [3.941, 3.762, 23.598], [2.33, 3.541, 19.609], [9.175, 0.604, 14.157], [0.436, 9.008, 23.597], [3.939, 5.136, 22.126], [9.04, 3.735, 19.607], [7.428, 4.879, 20.043], [7.445, 1.321, 23.668], [3.941, -0.111, 22.139], [0.442, 3.764, 23.594], [3.959, 5.929, 17.886], [5.695, 8.975, 21.648], [2.192, 6.255, 21.829], [5.695, 2.471, 23.233], [2.194, 1.003, 21.844], [3.021, 2.153, 16.91], [5.69, 6.249, 21.836], [9.865, 7.628, 17.541], [2.188, 8.979, 21.643], [9.193, 3.728, 21.643], [2.194, 2.475, 23.229], [5.694, 1.0, 21.851], [3.854, 0.963, 18.17], [5.719, 4.772, 17.947], [9.192, 1.003, 21.847], [7.442, -0.114, 22.14], [0.489, 4.72, 19.976], [9.619, 1.784, 18.812], [3.945, -0.434, 19.97], [2.19, 7.719, 23.222], [5.745, 1.723, 18.103], [5.709, 3.454, 19.442], [0.44, 5.138, 22.121], [7.445, 3.761, 23.601], [9.185, 8.978, 21.646], [0.543, 9.226, 16.788], [0.55, 6.05, 18.201], [0.441, 6.568, 23.648], [2.648, 4.251, 12.495], [7.506, 0.663, 16.213], [2.395, 9.005, 14.257], [2.566, 8.114, 13.234], [3.389, 7.668, 12.273], [8.712, 5.84, 15.515], [5.504, 8.676, 16.826], [7.48, 2.451, 19.594], [2.24, 7.231, 17.942], [0.207, -0.098, 19.978], [0.546, 5.519, 16.188], [10.335, 4.623, 14.232], [7.539, 6.144, 17.367], [2.306, 3.932, 15.689], [3.447, 3.156, 12.497], [9.954, 5.396, 15.345], [0.24, 1.13, 19.318], [9.279, 4.904, 18.062], [1.702, 8.598, 15.329], [2.884, -0.199, 14.168]]}, "notes_on_the_results": {"known_limit": "Where our DFT code holds a lanthanide's 4f shell in the core, it uses pslibrary's PAW files with an added f projector. That projector was set by agreement with VASP, so a repeat in VASP isn't wholly independent. "}, "run_times": ["melt and quench of 2 cells with the learned potential PET-MAD, 64 runs (164 atoms): 2,184 to 7,458 s each on 4 vCPUs (AMD EPYC, Intel Xeon).", "r²SCAN relaxation in our DFT code, 128 runs (164 atoms): 127 to 865 s each on 16 vCPUs (AMD EPYC, Intel Xeon).", "HSE06 single point in our DFT code, 4 runs (164 atoms): 640 to 742 s each on 16 vCPUs (AMD EPYC, Intel Xeon)."]}